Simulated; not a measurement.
{"formula": "Ba3Mg2Zn4", "space_group": "C2/m", "property": "Bader charges", "method": {"name": "r²SCAN, with Bader's analysis of the density", "program": "our DFT code", "known_error": "In our tests on over 100 crystals, our DFT code's and VASP's mean charges of an element differed by 0.01 e in the median, and by about 0.3 e at most, in perchlorates, where our DFT code's match a calculation with all the electrons."}, "notes": ["Sites are numbered by element in the order of the structure's list, and are given only where an element's atoms differ by 0.05 e or more.", "A Bader charge is not an oxidation state: in a salt it's usually smaller, and in an alloy it also counts how the atoms share the space.", "Our own script averages the atoms' charges, and gives any maximum of the density on a bond between two like atoms of a non-metal or metalloid to those atoms.", "Electrons between the atoms, as in an electride, count as an atom's unless the density has a maximum there."], "values": {"mean_charges_e": {"Ba": 1.09, "Mg": 1.05, "Zn": -1.34}, "charges_of_unlike_sites_e": {"Ba1": 1.15, "Ba2": 1.06, "Zn1": -1.51, "Zn2": -1.17}, "mean_basin_volumes_Å3": {"Ba": 34.3, "Mg": 15.1, "Zn": 36.3}}, "structure": {"cell": {"a": 12.241, "b": 4.649, "c": 9.946, "beta": 100.25}, "sites": [["Ba", "2a", 0, 0, 0], ["Ba", "4i", 0.3884, 0, 0.6115], ["Mg", "4i", 0.3084, 0, 0.2109], ["Zn", "4i", 0.1128, 0, 0.673], ["Zn", "4i", 0.2611, 0, 0.9271]], "relaxed_in": "r²SCAN", "starting_structure": "a calculated one from the Alexandria database"}, "ground_state": {"method": "r²SCAN", "program": "our DFT code", "energy_above_hull_meV_per_atom": 28, "magnetic_order": "none"}, "run_times": {"this_property": ["Our DFT code, r²SCAN single point with Bader charges (9 atoms, 384 k-points): 16 s on 16 vCPUs (AMD EPYC)."]}}